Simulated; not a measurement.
{"formula": "Pb2BiInS5", "space_group": "Cmc2_1", "property": "Bader charges", "method": {"name": "r²SCAN+rVV10, with Bader's analysis of the density", "program": "our DFT code", "known_error": "In our tests on over 100 crystals, our DFT code's and VASP's mean charges of an element differed by 0.01 e in the median, and by about 0.3 e at most, in perchlorates, where our DFT code's match a calculation with all the electrons."}, "notes": ["Sites are numbered by element in the order of the structure's list, and are given only where an element's atoms differ by 0.05 e or more.", "A Bader charge is not an oxidation state: in a salt it's usually smaller, and in an alloy it also counts how the atoms share the space.", "Our own script averages the atoms' charges, and gives any maximum of the density on a bond between two like atoms of a non-metal or metalloid to those atoms.", "The values leave out spin–orbit coupling.", "The remaining notes are on the crystal's structure and ground state.", "Without spin–orbit coupling, the gap in r²SCAN+rVV10 of a compound of Pb, Bi or Po can be far wider than the real one, as it is in PbTe and Bi₂Te₃.", "With spin–orbit coupling a gap in r²SCAN+rVV10 is usually too narrow, so it needn't be nearer the real one than the gap without."], "structure": {"cell": {"a": 4.024, "b": 17.675, "c": 12.509}, "sites": [["Pb", "4a", 0, 0.1172, 0], ["Pb", "4a", 0, 0.1274, 0.3648], ["Bi", "4a", 0, 0.2132, 0.6541], ["In", "4a", 0, 0.4518, 0.2351], ["S", "4a", 0, 0.0433, 0.6199], ["S", "4a", 0, 0.2836, 1.0016], ["S", "4a", 0, 0.3184, 0.3112], ["S", "4a", 0, 0.3638, 0.6645], ["S", "4a", 0, 0.4841, 0.9055]], "relaxed_in": "r²SCAN+rVV10", "starting_structure": "a calculated one from the Alexandria database"}, "values": {"mean_charges_e": {"Pb": 1.11, "Bi": 1.34, "In": 1.3, "S": -0.97}, "charges_of_unlike_sites_e": {"S1": -0.93, "S2": -0.98, "S3": -1.0, "S4": -1.0, "S5": -0.95}, "mean_basin_volumes_Å3": {"Pb": 24.3, "Bi": 21.5, "In": 17.4, "S": 27.0}}, "ground_state": {"method": "r²SCAN+rVV10", "program": "our DFT code", "energy_above_hull_meV_per_atom": 18, "magnetic_order": "none"}, "run_times": {"this_property": ["Our DFT code, r²SCAN+rVV10 single point with Bader charges (18 atoms, 120 k-points): 32 s on 16 vCPUs (Intel Xeon)."]}}